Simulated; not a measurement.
{"formula": "Rh", "space_group": "Fm-3m", "property": "dilute substitutional solute", "of": {"solute": "Mn"}, "method": {"name": "r²SCAN supercell, relaxed in a fixed cell and corrected for its strain", "program": "dft", "known_error": "In pure non-magnetic metals, plain r²SCAN missed 22 measured heats of solution by 0.13 eV on average and up to 0.5, 32 changes of volume by 0.6 Å³ and up to 3.8, with transition metals' the worst, and 18 bindings with a vacancy by 0.07 eV and up to 0.2, and all three heats at saturation were 0.3 to 0.7 eV too high."}, "notes": ["One atom of Mn took the place of one of Rh in a supercell of 48 atoms that repeats every 9.3 Å, and the atoms were relaxed in the fixed cell.", "No site between the atoms was calculated. Each relaxation kept its starting symmetry, so a lower form with less would have been missed. Zero-point motion and the entropy of vibrations are left out."], "values": {"replaces": "Rh", "heat_of_solution_from_its_element_eV": -0.84, "heat_of_solution_at_saturation_eV": 0.19, "change_of_volume_Å3_per_solute_atom": 0.0, "solute_moment_μB": 3.7}, "structure": {"cell": {"a": 3.8}, "sites": [["Rh", "4a", 0, 0, 0]], "relaxed_in": "r²SCAN", "starting_structure": "a measured one from the Crystallography Open Database"}, "ground_state": {"method": "r²SCAN", "program": "dft", "energy_above_hull_meV_per_atom": 0, "magnetic_order": "none"}, "notes_on_the_results": {"notes": ["Its heat of solution is −0.84 eV, counted from antiferromagnetic δ-Mn (space group Im-3m, lower in r²SCAN than its usual form), so dissolving it gives off heat. At saturation the heat is 0.19 eV, with a chemical potential, counted from the element at 0 K, of −1.03 eV for Mn, in equilibrium with solid MnRh₇ (structure by analogy). That heat depends on how stable solid MnRh₇ really is, for which only a predicted structure was used. The higher that is, the less dissolves.", "Relaxing moves the nearest atoms: 12 Rh by under 0.01 Å on average. By the cell's stress and the host's bulk modulus, each atom of Mn would hardly change the crystal's volume, by 0.0 Å³. The Mn has a moment of 3.70 μB. A real solute's may fluctuate or be screened, which this calculation can't show, and its size and heat depend on it. The cell has a net moment of 2.12 μB, along the solute's. The host's largest moments, up to 0.11 μB, are on 2 Rh at 5.4 Å from the solute's site."]}, "run_times": {"this_property": ["Choice of a supercell: 4 s on 16 vCPUs (AMD EPYC).", "r²SCAN single point, 3 runs (1 atom, 12,096 k-points): 37 to 44 s each on 4 vCPUs (AMD EPYC), summing to 2.0 min.", "r²SCAN single point, 2 runs (48 atoms, spin-polarised): 53 s (3×3×3 k-mesh) and 5.4 min (252 k-points) on 16 vCPUs (AMD EPYC).", "r²SCAN relaxation in a fixed cell, 3 runs (48 atoms, 3×3×3 k-mesh): from 30 s (3 steps) to 2.3 min (spin-polarised, 4 steps) on 16 vCPUs (AMD EPYC), summing to 3.5 min.", "Together these used 2.8 vCPU-hours.", "Its runs, timed or not, include those on the perfect crystal, but not any shared ones behind its elements' energies and its competing phases."]}}